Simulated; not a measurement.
{"formula": "Mg5CdS6", "space_group": "C2/m", "property": "point defect", "of": {"defect": "S vacancy", "site": ["S", "8j", 0.2448, 0.1704, 0.2466]}, "method": {"name": "r²SCAN supercell at one k-point, searched from several starting structures in PBEsol, corrected for its size, and set against HSE06's band edges", "program": "VASP 6.6.1, with our DFT code for the band edges and the permittivity, and pydefect 0.10.1 for the correction", "known_error": "Seven anion vacancies' levels were 0.6 eV from measured ones on average; formation energies were 0.5 eV off for Schottky and Frenkel pairs, nearly all in halides, and a like calculation of neutral oxygen vacancies was 0.8 eV off."}, "notes": ["Charges from +2 to 0 were calculated, in a supercell of 48 atoms whose images lie 9.8 Å apart. There, at one mean-value k-point, away from Γ, VASP relaxed nine defect structures with PBEsol, and then, with r²SCAN, the best at each charge that the defect held. A relaxation stops, often at its first step in the second functional, once it is predicted to gain under 4 meV more in the first or 8 meV in the second, and that gain is counted. One that runs out of steps may have up to 50 meV left. The size correction (after Kumagai and Oba) uses a static permittivity of 16.6 to 16.9 by axis. Of two sites it is on the one that is lowest at a charge of +2, by 0.18 eV in PBEsol. Its other charges were started only there, and on another site its levels may differ.", "The remaining notes are on the crystal's structure and ground state.", "The gap in r²SCAN is typically 20 to 30% too narrow, by our tests."], "caution": "Some of these results are doubtful; see the notes after them.", "structure": {"cell": {"a": 6.436, "b": 11.143, "c": 6.434, "beta": 109.52}, "sites": [["Mg", "2a", 0, 0, 0], ["Mg", "4g", 0, 0.3349, 0], ["Mg", "4h", 0, 0.1674, 0.5], ["Cd", "2d", 0, 0.5, 0.5], ["S", "4i", 0.244, 0, 0.7561], ["S", "8j", 0.2448, 0.1704, 0.2466]], "relaxed_in": "r²SCAN", "starting_structure": "a calculated one from the Alexandria database"}, "values": {"host_band_gap_eV": 3.06, "stable_charges": [2, 0], "further_charges_may_be_stable": true, "transition_levels": [{"charges": "+2/0", "above_valence_band_eV": 1.8, "below_conduction_band_eV": 1.27}], "formation_energy_with_fermi_level_at_valence_band_top_eV": {"+2": -1.7, "+1": 0.39, "0": 1.9}, "formation_energy_with_fermi_level_in_mid_gap_eV": 1.37, "growth_for_these_energies": {"favours_the_defect": "most", "chemical_potentials_from_elements_at_0_K_eV": {"S": -1.62}, "in_equilibrium_with": ["the phases into which the crystal would decompose, in its place", "elemental Cd", "solid CdS from the Materials Project"]}, "opposite_growth": {"chemical_potentials_from_elements_at_0_K_eV": {"S": 0.0}, "in_equilibrium_with": ["the phases into which the crystal would decompose, in its place", "elemental S"], "adds_to_formation_energy_eV": 1.62}, "capture_of_a_carrier": {"charge_before": 1, "captures": "electron", "zero_phonon_line_eV": 1.55, "relaxation_energy_eV": 1.3, "mean_phonon_energy_meV": 18, "huang_rhys_factor": 72.5, "classical_barrier_to_nonradiative_capture_eV": 0.01, "emission_peak_if_radiative_eV": null, "emission_width_at_300_K_eV": null}}, "ground_state": {"method": "r²SCAN", "program": "our DFT code", "energy_above_hull_meV_per_atom": 26, "magnetic_order": "none"}, "notes_on_the_results": {"notes": ["Aligned by the mean electrostatic potential, HSE06's valence-band top lies 0.42 eV below r²SCAN's, and its conduction-band bottom 0.03 eV above r²SCAN's, whose gap is 2.62 eV with the supercell's settings. Unless it is said below, a deep level stays put while those edges move, so its depth changes by that edge's shift.", "The level (+2/0) takes more than one electron at once (negative U), and there the charge +1 lies 0.29 eV higher.", "At a charge of +2, its 5 nearest Mg (at first 2.59 to 2.64 Å away) move about 0.3 Å outwards, and its nearest Cd (at first 2.68 Å away) moves about 0.2 Å outwards. At a charge of 0, one Cd atom nearby moves 1.2 Å towards the site, and then has 4 S at 2.90 to 3.02 Å and 4 Mg at 3.07 to 3.11 Å.", "These energies put the crystal 26 meV per atom above its competing phases of other formulas, which is within the functional's error, so it is taken as level with them, which narrows the chemical potentials' range or fixes them.", "At a charge of +1 the defect can capture an electron from the conduction-band bottom, which frees 1.55 eV. The atoms then move, by 9.7 amu^½ Å in mass-weighted distance, and give 1.30 eV to phonons, so the emission peaks at 0.25 eV. Of that relaxation, 0.26 eV is the correction for the cell's size, mostly for the ions' polarisation beyond it. The motion and its forces are only those within the cell. By the forces that set off that motion, the phonons' mean energy is 18 meV, and so the Huang–Rhys factor is 73. That makes the band 0.36 eV wide at half its height in the cold, and 0.62 eV at 300 K. The two states' parabolas cross 0.01 eV up, which is the classical barrier to capture without light. Any error in HSE06's gap passes into these energies. This capture is at the level (+1/0), 1.51 eV above the valence-band top and 1.55 eV below the conduction-band bottom. That isn't among the levels above, since the state at a charge of +1 misses being stable by 0.29 eV where it comes nearest. In that state, with one unpaired electron and 31% of the atoms' spin on one Cd, its 5 nearest Mg (at first 2.59 to 2.64 Å away) move about 0.2 Å outwards, and its nearest Cd (at first 2.68 Å away) moves about 0.3 Å inwards. Stiff modes rule the phonons' mean energy, so the Huang–Rhys factor is a lower bound. By these energies so much of what the capture frees goes to phonons that it would hardly give light, so its peak and width are only for information. In our tests in GaN, this method's emission peaks were 0.15 to 0.9 eV too low.", "No run was made at a negative charge, since the search stops where PBEsol shows no level of the defect's own for more electrons, so such a state isn't ruled out.", "With the Fermi level less than 0.85 eV above the valence-band top its energy is below zero, so it would form until it had pushed the Fermi level back.", "Only the nearest neighbours are listed, so longer bonds may be left out. HSE06 often makes so wide a gap too narrow, by a few tenths of an eV or, in the widest, by over 2 eV, so levels may lie further from one edge or both than is given, and one just inside the true gap may be missed. The edges' error also passes into the formation energies of charged states, and of those with a shallow or localised carrier."]}, "run_times": {"this_property": ["Our DFT code, r²SCAN single point (12 atoms, 36 k-points): 10 s on 4 vCPUs (AMD EPYC).", "Our DFT code, HSE06 single point with band energies (12 atoms, 36 k-points, bands at 3 k-points): 44 s on 16 vCPUs (AMD EPYC).", "Our DFT code, r²SCAN single point with band energies (12 atoms, 100 k-points, bands at 4 k-points): 17 s on 4 vCPUs (AMD EPYC).", "Our DFT code, r²SCAN DFPT Γ-point phonons, permittivity and Born charges with their ground state (12 atoms, 80 k-points, further k-points of its own for the field's response): 46 s on 16 vCPUs (AMD EPYC).", "pydefect, finite-size charge corrections, 9 runs: 2 to 3 s each on 4 vCPUs (AMD EPYC), summing to 20 s.", "Its runs, timed or not, include those on the perfect crystal, and any on an element, but not those behind its hull of competing phases."]}}